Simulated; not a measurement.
{"formula": "K3Pr2HoS6", "space_group": "C2/m", "property": "orbital make-up of the electronic states", "method": {"name": "r²SCAN+rVV10, with Löwdin's projections of the states", "program": "our DFT code", "known_error": "In our tests on 61 crystals, our DFT code and VASP agreed within 0.05 eV on a centre and 1 point on a share nine times in ten, but another choice of orbitals often changes a share by 10 to 60% of itself, and typically moves a centre by 0.1 eV, or by 0.3 for an early metal's d and 0.7 for a metal's p."}, "notes": ["Our DFT code projects the states on free atoms' orbitals, made orthogonal by Löwdin's method, and our own script averages over energy, so counts and shares are approximate.", "A shell's centre is the mean energy of the middle 80% of its filled states, over all its element's atoms, and its marks are the means around their 10% and 90% points. Its count includes its share of the bonds, so a formally empty shell has one too.", "Energies are from the valence-band top, and states are counted down to −17 eV. A shell may have gaps between its marks, so its centre is a mean and needn't be a level. Weight in a distant band can pull a mark far out, and the centre too.", "The shares of the highest filled and the lowest empty state are means over any states that are degenerate with them. Those within 0.3 eV can differ, since a flatter band nearby can outweigh that state.", "The rest of the states lies in shells that aren't named, such as most elements' outer s, or in no orbital, as between the atoms. Most metals' empty p shells aren't projected on, so their neighbours' counts and shares take in part of that weight.", "The d shells of Pr and Ho are wide enough to take in part of the neighbours' states, so their weight in the filled states can be too high.", "The remaining notes are on the crystal's structure and ground state.", "Pr and Ho are calculated as trivalent, with their 4f electrons held in the core, so those moments and levels are left out. Their PAW files are pslibrary's, regenerated with an added f projector that was set by agreement with VASP.", "The gap in r²SCAN+rVV10 is usually too narrow, but the 4f levels that are left out, above all Pr's and Tb's, can really lie inside a wide gap, and make the real one narrower still."], "structure": {"cell": {"a": 7.167, "b": 12.413, "c": 7.666, "beta": 108.18}, "sites": [["K", "2a", 0, 0, 0], ["K", "4g", 0, 0.3319, 0], ["Pr", "4h", 0, 0.1665, 0.5], ["Ho", "2d", 0, 0.5, 0.5], ["S", "4i", 0.2485, 0, 0.7092], ["S", "8j", 0.2304, 0.3393, 0.7092]], "relaxed_in": "r²SCAN+rVV10", "starting_structure": "a calculated one from the Alexandria database"}, "values": {"filled_shells": {"K 3p": {"electrons_per_atom": 6.0, "centre_eV": -12.61, "lower_mark_eV": -12.8, "upper_mark_eV": -12.3}, "Pr 5d": {"electrons_per_atom": 1.8, "centre_eV": null, "lower_mark_eV": null, "upper_mark_eV": -1.0}, "Ho 5d": {"electrons_per_atom": 1.8, "centre_eV": null, "lower_mark_eV": null, "upper_mark_eV": -1.1}, "S 3p": {"electrons_per_atom": 4.9, "centre_eV": -1.29, "lower_mark_eV": -2.3, "upper_mark_eV": -0.4}}, "shares_within_0.3_eV_of_the_valence_band_top_percent": {"S 3p": 96, "Pr 5d": 1, "the rest": 3}, "shares_within_0.3_eV_of_the_conduction_band_bottom_percent": {"Pr 5d": 58, "Ho 5d": 17, "S 3p": 9, "the rest": 15}, "shares_of_the_highest_filled_state_percent": {"S 3p": 98, "the rest": 2}, "shares_of_the_lowest_empty_state_percent": {"Pr 5d": 58, "Ho 5d": 19, "S 3p": 8, "the rest": 16}}, "ground_state": {"method": "r²SCAN+rVV10", "program": "our DFT code", "energy_above_hull_meV_per_atom": 6, "magnetic_order_without_4f_moments": "none"}, "notes_on_the_results": {"notes": ["Part of Pr 5d lies far down, among the s bands, which pull its lower mark down to −10.4 eV, and can pull its centre too, which comes out at −2.53 eV, so neither is given as a value.", "Part of Ho 5d lies far down, among the s bands, which pull its lower mark down to −10.9 eV, and can pull its centre too, which comes out at −2.66 eV, so neither is given as a value.", "The highest energy at which K 3p holds most of the states is −12.50 eV, and the next band begins 0.90 eV above that."]}, "run_times": {"this_property": ["Our DFT code, r²SCAN+rVV10 single point with density of states (12 atoms, 100 k-points, 800-point k-mesh for the density of states): 46 s on 16 vCPUs (Intel Xeon)."]}}